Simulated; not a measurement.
{"series": "Guests put into the same voids of amorphous Pd₈₀Si₂₀, in which only the guest changes", "guest": "Si", "host": "amorphous Pd₈₀Si₂₀", "what": "One extra Si atom, put in turn into each cell's roomiest void and the roomiest that lies 4.5 Å or more from that, and the lowest way that was found out of the place in which it comes to rest. That can be the site of a host atom, which it has pushed away. These are single hops, often uphill or with neighbours moving too, and not a path across the film.", "method": "Plane-wave PAW DFT in our DFT code, in neutral cells at the host's own lattice, with a Gaussian smearing of 0.1 eV and no vibrational terms. r²SCAN relaxed the atoms to about 0.025 eV/Å, and ran climbing-image elastic bands to 0.06, at the one k-point (¼, ¼, ¼) and without the program's default test that a top has only one unstable direction. Its energies are single points with a search for lower electronic states, on a shifted 2×2×2 mesh, with a smooth cutoff centred on 510 eV, and are extrapolated to no smearing. PBEsol and RPBE have the same structures, scaled to the host's volume in that functional, with no relaxation or search of their own, so a very low barrier can come out negative. They start from r²SCAN's state, or for a foreign guest from V to Ni afresh, with a moment on it.", "search": "The learned potential PET-MAD-S 1.6 let the guest fall, up to six times, to any lower state that it found within 2 Å or behind a barrier under 0.3 eV. It then pulled it in up to 16 directions until it rested in a well 2 Å or more away, and relaxed up to six of those paths. r²SCAN ran up to four of the lowest. From r²SCAN's start, another learned potential then made bands to up to 32 points around the guest, and r²SCAN ran up to three of the lowest. Where r²SCAN met a lower start, both searches proposed again from there, for up to six rounds in all. r²SCAN's lowest band from the last start that moves the guest 1.8 Å or more is given, with any that ends in a well preferred.", "definitions": "The solution energy is the cell's with the guest, less the host's and that of an atom of the guest's element. Where the host relaxed to a lower state once the guest was taken out, that state is the reference (host_settled_by_eV). The barrier is the path's top over its start, and the top over the element is the sum of those two. Any settling of the glass along the path counts in its top and end. An element's reference is its crystal, relaxed in each functional: diamond-type Si. A rate is (kT/h) exp(−barrier/kT), with that prefactor assumed, for a guest that is already at the start. It ignores the hop back, and so is no rate of diffusion. Neighbours lie within 0.45 Å of the sum of the two covalent radii. Charges and volumes are Bader's, and are null where the program warned of unstable basins at or beside the guest, and for Be, whose charges proved erratic. Moments are Hirshfeld's, and in a host that is otherwise no magnet a small one on the cell alone may be an artefact. atoms_near lists those within 3.6 Å of the guest, by their x, y and z from it in Å. band is at the one k-point, and gives each image's distance of the guest from its start in Å, and its energy in eV. Of the other bands, an unfinished one was usually stopped as too high, so its top is no saddle, and one to no well ends under 0.05 eV below its top. band's_warnings are the program's own codes. estimated_change_at_a_relaxed_volume_eV comes from the pressures and the bulk modulus, and isn't included in any value.", "lab_check": "This missed its check. In 16 scored cases in Pd–Cu–Si and Fe–Ni–B glasses, the main method's mean barrier was on average 58% from the measured activation energy of diffusion (as tabulated by Faupel et al., Rev. Mod. Phys., 2003), and too low in all, where our mark was 25%. So these single hops' barriers and rates shouldn't be taken for those of long-range diffusion. Changes between guests in one glass were off by a mean of 0.84 eV, or 95% of their measured size, and 29 of the 45 over 0.3 eV had the right sign. No solution energy was checked.", "known_errors": "Sites differ, so in nitrides and carbides a case's mean solution energy has a standard error of about 0.24 eV (34% of its typical size), and its mean barrier one of 0.23 eV (18%). In other hosts those are 0.16 eV (26%) and 0.18 eV (16%). A missed path leaves a barrier too high, and a missed site leaves a solution energy too high and usually its barrier too low. A settling of the glass that no run exposed counts as binding, and leaves a solution energy too low. The later rounds of the search lowered the first round's top by over 0.1 eV in 161 of 791 voids. In 5% of hops the motion across the top is chiefly the host's, so the barrier of the guest's own step may differ. In 15 cases, a search twice as hard from another seed moved 90 solution energies by a mean of 0.24 eV (31% of their mean size): 22 down and 14 up by over 0.1 eV, and at worst by 2.0. It moved 88 barriers by a mean of 0.29 eV (22% of their mean size): 22 down and 24 up by over 0.1 eV, and at worst by 2.5. It moved those 15 cases' mean barriers by a mean of 0.16 eV (12% of their mean size). Going from the one k-point to the mesh moved 1309 barriers of voids and vacancies by a mean of 0.05 eV (5% of their mean size), and a 3×3×3 mesh then moved 16 voids' barriers by a mean of 0.02 eV (1% of their mean size). VASP's r²SCAN, on the same structures, differed from 23 barriers by a mean of 0.005 eV (0.5% of their mean size). The test of a top's order left 13 voids' barriers unchanged, 12 of them in metallic glasses. Three more, in trial cells of nitrides, gave no comparison, as the repeat found a lower start. No larger cell was tried.", "the_host": {"cells": "3 periodic cells with no surface, chosen from four or five for a low energy and no strong Bragg peak, though so small a cell can be partly ordered or demixed. Learned potentials quenched them from the melt (NEP89, under 1 GPa, at about 2 and 8 K/ps). The learned PET-MAD-S 1.6 annealed each briefly and kept whichever of 490 or more local disturbances, swaps of unlike atoms among them, lowered it, and r²SCAN relaxed it to about zero stress. Such a glass can still settle further, and a deposited film can be more porous, less pure or crystalline.", "atoms_in_a_cell": {"Pd": 80, "Si": 20}, "in_r²SCAN_without_spin": {"density_g_cm3": 10.2, "one_cell's_rough_bulk_modulus_GPa": 170, "states_at_the_Fermi_level_per_eV_and_atom": 0.42, "mean_Bader_charges_e": {"Pd": -0.27, "Si": 1.08}}}, "over_the_voids": {"solution_energy_eV": {"count": 6, "mean": {"r²SCAN": -1.04, "PBEsol": -1.31, "RPBE": -1.06}, "r²SCAN's_range": [-1.34, -0.72], "r²SCAN's_standard_error": 0.09, "methods'_agreement_beyond_0.05_eV": {"on_each_member's_sign": {"agree": 6, "disagree": 0}, "on_each_pair's_order": {"agree": 13, "disagree": 0, "too_close_to_tell": 2}}}, "barrier_eV": {"count": 6, "mean": {"r²SCAN": 0.51, "PBEsol": 0.5, "RPBE": 0.46}, "r²SCAN's_range": [0.24, 0.77], "r²SCAN's_standard_error": 0.08, "methods'_agreement_beyond_0.05_eV": {"on_each_member's_sign": {"agree": 6, "disagree": 0}, "on_each_pair's_order": {"agree": 13, "disagree": 0, "too_close_to_tell": 2}}}, "top_over_the_element_eV": {"count": 6, "mean": {"r²SCAN": -0.53, "PBEsol": -0.8, "RPBE": -0.6}, "r²SCAN's_range": [-0.67, -0.35], "r²SCAN's_standard_error": 0.05, "methods'_agreement_beyond_0.05_eV": {"on_each_member's_sign": {"agree": 6, "disagree": 0}, "on_each_pair's_order": {"agree": 8, "disagree": 3, "too_close_to_tell": 4}}}}, "voids": [{"cell": 1, "solution_energy_eV": {"r²SCAN": -0.94, "PBEsol": -1.23, "RPBE": -1.0}, "barrier_eV": {"r²SCAN": 0.6, "PBEsol": 0.48, "RPBE": 0.59}, "top_over_the_element_eV": {"r²SCAN": -0.35, "PBEsol": -0.75, "RPBE": -0.41}, "end_over_start_eV": {"r²SCAN": -0.42, "PBEsol": -0.41, "RPBE": -0.4}, "log10_of_the_hop's_rate_per_s": {"100 °C": {"r²SCAN": 4.8, "PBEsol": 6.4, "RPBE": 5.0, "spread": 1.6}, "400 °C": {"r²SCAN": 8.7, "PBEsol": 9.5, "RPBE": 8.8, "spread": 0.8}}, "in_r²SCAN": {"start's_distance_from_the_void_Å": 3.6, "at_the_start": {"neighbours": {"Pd": {"count": 7, "shortest_Å": 2.27, "mean_Å": 2.38}, "Si": {"count": 1, "shortest_Å": 2.55, "mean_Å": 2.55}}, "charge_e": 1.24, "volume_Å³": 8.5, "moment_μB": 0.0, "atoms_near": "Pd 1.94 -0.04 -1.19; Pd -1.93 -0.72 -1.04; Pd -0.95 0.42 2.09; Pd 0.25 -2.35 0.05; Pd 1.79 -0.30 1.59; Pd -0.46 1.46 -1.92; Pd 1.07 2.26 0.43; Si -1.63 1.94 0.27; Pd 0.09 -1.43 -2.76; Pd -2.19 -2.20 1.22; Si 3.26 1.27 0.64"}, "host_atoms_displaced_over_1_Å_at_the_start": {}, "rise_in_the_cell's_pressure_on_insertion_GPa": 1.59, "estimated_change_at_a_relaxed_volume_eV": {"solution_energy": -0.07, "barrier": 0.0}, "at_the_top": {"neighbours": {"Pd": {"count": 7, "shortest_Å": 2.23, "mean_Å": 2.43}}, "charge_e": 1.31, "volume_Å³": 9.0, "moment_μB": 0.0, "atoms_near": "Pd -1.96 0.82 -0.67; Pd 1.35 -1.33 1.24; Pd 1.97 1.06 -0.62; Pd -1.58 -1.04 1.61; Pd 0.24 -0.16 -2.47; Pd -1.38 -1.92 -0.93; Pd -0.55 1.48 2.21; Si 2.06 -1.47 -1.18; Pd -0.14 2.60 -1.56; Pd 2.12 1.15 2.10; Si -1.22 3.08 0.59"}, "moving_most_across_the_top": "the guest", "at_the_end": {"neighbours": {"Pd": {"count": 8, "shortest_Å": 2.3, "mean_Å": 2.46}}, "charge_e": 1.32, "volume_Å³": 8.7, "moment_μB": 0.0}, "jump_Å": 3.02, "neighbours_left_behind": 7, "other_atoms_that_moved_over_1_Å": ["Pd 1.6"], "band": [[0.0, 0.0], [0.2, 0.06], [0.5, 0.12], [1.3, 0.52], [2.1, 0.48], [2.8, 0.38], [3.2, 0.27], [3.4, 0.15], [3.3, -0.06], [3.3, -0.22], [3.0, -0.3]], "other_bands'_tops_eV": ["0.58", "0.58", "0.65", "0.73", "0.73 (unfinished)"], "moved_with_spin": false, "rise_in_the_cell's_pressure_from_start_to_top_GPa": -0.02}}, {"cell": 1, "doubts": ["Some of these results are doubtful; see the notes after them."], "solution_energy_eV": {"r²SCAN": -1.16, "PBEsol": -1.43, "RPBE": -1.19}, "barrier_eV": {"r²SCAN": 0.51, "PBEsol": 0.46, "RPBE": 0.44}, "top_over_the_element_eV": {"r²SCAN": -0.65, "PBEsol": -0.97, "RPBE": -0.75}, "end_over_start_eV": {"r²SCAN": 0.55, "PBEsol": 0.59, "RPBE": 0.55}, "log10_of_the_hop's_rate_per_s": {"100 °C": {"r²SCAN": 6.0, "PBEsol": 6.7, "RPBE": 7.0, "spread": 1.0}, "400 °C": {"r²SCAN": 9.3, "PBEsol": 9.7, "RPBE": 9.9, "spread": 0.6}}, "in_r²SCAN": {"start's_distance_from_the_void_Å": 0.6, "at_the_start": {"neighbours": {"Pd": {"count": 8, "shortest_Å": 2.36, "mean_Å": 2.49}}, "charge_e": 1.03, "volume_Å³": 9.8, "moment_μB": 0.0, "atoms_near": "Pd 1.06 -0.83 -1.94; Pd 0.86 -2.02 0.88; Pd 1.04 0.85 1.95; Pd -1.20 0.82 -1.93; Pd -1.63 -1.65 -0.81; Pd -1.31 2.01 0.64; Pd 1.42 2.00 -0.53; Pd 2.92 -0.38 -0.03; Si -2.46 0.27 1.80; Pd -0.96 -1.22 2.70; Si -0.36 2.96 -1.70; Pd -3.42 0.45 -0.32; Si 1.58 -1.12 3.00"}, "host_atoms_displaced_over_1_Å_at_the_start": {"Si": 1}, "rise_in_the_cell's_pressure_on_insertion_GPa": 1.74, "estimated_change_at_a_relaxed_volume_eV": {"solution_energy": -0.08, "barrier": 0.0}, "at_the_top": {"neighbours": {"Pd": {"count": 7, "shortest_Å": 2.25, "mean_Å": 2.42}}, "charge_e": 1.4, "volume_Å³": 8.7, "moment_μB": 0.0, "atoms_near": "Pd -0.30 2.22 -0.27; Pd 1.90 -1.22 0.09; Pd -0.41 -1.51 -1.65; Pd -0.72 0.45 2.17; Pd -0.74 -2.20 1.05; Pd 1.65 0.87 -1.82; Pd 2.07 1.34 1.01; Pd -2.64 0.09 -1.43; Si -2.77 -0.52 1.05; Pd 1.98 -0.80 2.76; Pd -2.87 1.92 0.70"}, "moving_most_across_the_top": "the guest", "at_the_end": {"neighbours": {"Pd": {"count": 7, "shortest_Å": 2.24, "mean_Å": 2.38}}, "charge_e": 1.41, "volume_Å³": 8.5, "moment_μB": 0.0}, "jump_Å": 2.12, "neighbours_left_behind": 3, "other_atoms_that_moved_over_1_Å": ["Si 1.7", "Pd 1.2", "Pd 1.2"], "band": [[0.0, 0.0], [0.3, 0.08], [0.6, 0.27], [0.9, 0.41], [0.9, 0.42], [0.5, 0.23], [0.5, 0.12], [1.2, 0.37], [1.8, 0.48], [2.1, 0.31], [2.1, 0.43]], "band's_warnings": ["neb_end_point"], "other_bands'_tops_eV": ["0.48", "0.91", "0.91", "1.40", "1.02 (unfinished)"], "moved_with_spin": false, "rise_in_the_cell's_pressure_from_start_to_top_GPa": 0.02}, "notes_on_the_results": {"doubts": ["The end lies under 0.05 eV below the top, on the band or in the single points, so the guest may fall straight back."]}}, {"cell": 2, "solution_energy_eV": {"r²SCAN": -1.34, "PBEsol": -1.55, "RPBE": -1.31}, "barrier_eV": {"r²SCAN": 0.77, "PBEsol": 0.98, "RPBE": 0.72}, "top_over_the_element_eV": {"r²SCAN": -0.57, "PBEsol": -0.57, "RPBE": -0.6}, "end_over_start_eV": {"r²SCAN": 0.4, "PBEsol": 0.52, "RPBE": 0.39}, "log10_of_the_hop's_rate_per_s": {"100 °C": {"r²SCAN": 2.5, "PBEsol": -0.3, "RPBE": 3.2, "spread": 3.5}, "400 °C": {"r²SCAN": 7.4, "PBEsol": 5.8, "RPBE": 7.8, "spread": 2.0}}, "in_r²SCAN": {"start's_distance_from_the_void_Å": 0.4, "at_the_start": {"neighbours": {"Pd": {"count": 8, "shortest_Å": 2.3, "mean_Å": 2.47}}, "charge_e": 1.15, "volume_Å³": 9.2, "moment_μB": 0.0, "atoms_near": "Pd -0.51 -0.03 2.25; Pd -0.63 2.21 0.50; Pd -0.35 -2.35 -0.31; Pd 0.61 1.31 -1.92; Pd -1.57 -0.33 -1.80; Pd 2.14 -1.11 -0.54; Pd 1.89 1.23 1.09; Si 0.75 -1.24 -2.44; Pd -2.83 0.22 0.60; Pd 1.48 -2.13 1.90; Si 1.38 3.14 -0.65"}, "host_atoms_displaced_over_1_Å_at_the_start": {"Pd": 2, "Si": 2}, "rise_in_the_cell's_pressure_on_insertion_GPa": 1.77, "estimated_change_at_a_relaxed_volume_eV": {"solution_energy": -0.09, "barrier": -0.1}, "at_the_top": {"neighbours": {"Pd": {"count": 6, "shortest_Å": 2.26, "mean_Å": 2.36}}, "charge_e": 1.25, "volume_Å³": 9.6, "moment_μB": 0.0, "atoms_near": "Pd 2.22 0.35 0.23; Pd -1.50 1.04 -1.42; Pd -1.91 -1.39 0.18; Pd 0.81 -1.73 1.42; Pd -1.51 0.79 1.69; Pd -0.15 -1.56 -1.90; Pd 0.98 1.45 2.38; Pd 1.93 -0.06 -2.57; Si -0.75 3.22 -0.60; Pd 1.47 3.09 0.20; Pd 0.69 2.39 -2.35; Si -2.50 -1.13 -2.19"}, "moving_most_across_the_top": "the guest", "at_the_end": {"neighbours": {"Pd": {"count": 7, "shortest_Å": 2.35, "mean_Å": 2.44}}, "charge_e": 1.06, "volume_Å³": 10.0, "moment_μB": 0.0}, "jump_Å": 3.68, "neighbours_left_behind": 6, "other_atoms_that_moved_over_1_Å": ["Si 1.4", "Pd 1.2"], "band": [[0.0, 0.0], [0.4, 0.2], [0.7, 0.38], [0.8, 0.4], [1.3, 0.44], [1.6, 0.53], [2.1, 0.68], [2.4, 0.62], [2.8, 0.58], [3.2, 0.43], [3.7, 0.4]], "other_bands'_tops_eV": ["0.81", "1.15", "1.15", "0.83 (to no well)", "1.28 (unfinished)", "1.36 (unfinished)"], "moved_with_spin": false, "rise_in_the_cell's_pressure_from_start_to_top_GPa": 0.86}}, {"cell": 2, "solution_energy_eV": {"r²SCAN": -0.96, "PBEsol": -1.21, "RPBE": -0.98}, "barrier_eV": {"r²SCAN": 0.29, "PBEsol": 0.29, "RPBE": 0.23}, "top_over_the_element_eV": {"r²SCAN": -0.67, "PBEsol": -0.91, "RPBE": -0.75}, "end_over_start_eV": {"r²SCAN": -0.08, "PBEsol": 0.0, "RPBE": -0.07}, "log10_of_the_hop's_rate_per_s": {"100 °C": {"r²SCAN": 9.0, "PBEsol": 8.9, "RPBE": 9.7, "spread": 0.8}, "400 °C": {"r²SCAN": 11.0, "PBEsol": 10.9, "RPBE": 11.4, "spread": 0.5}}, "in_r²SCAN": {"start's_distance_from_the_void_Å": 0.3, "at_the_start": {"neighbours": {"Pd": {"count": 8, "shortest_Å": 2.29, "mean_Å": 2.51}, "Si": {"count": 1, "shortest_Å": 2.51, "mean_Å": 2.51}}, "charge_e": 1.06, "volume_Å³": 9.6, "moment_μB": 0.0, "atoms_near": "Pd -0.09 -0.05 -2.28; Pd -2.05 1.09 0.13; Pd 0.78 -2.10 0.79; Pd 2.44 0.15 0.26; Pd 0.53 2.26 -0.84; Si 1.04 -0.19 2.28; Pd -1.29 -0.72 2.24; Pd 0.01 1.95 1.86; Pd -2.11 -1.51 -1.06; Pd 1.95 -1.79 -1.67; Si -3.36 -0.81 0.91"}, "host_atoms_displaced_over_1_Å_at_the_start": {}, "rise_in_the_cell's_pressure_on_insertion_GPa": 1.68, "estimated_change_at_a_relaxed_volume_eV": {"solution_energy": -0.08, "barrier": -0.02}, "at_the_top": {"neighbours": {"Pd": {"count": 7, "shortest_Å": 2.28, "mean_Å": 2.44}}, "charge_e": 1.24, "volume_Å³": 9.0, "moment_μB": 0.0, "atoms_near": "Pd -1.04 -0.87 -1.83; Pd -0.07 2.12 -0.85; Pd 2.07 -0.73 0.67; Pd -0.51 1.09 2.12; Pd -2.45 0.40 0.25; Pd -0.47 -2.41 0.58; Si 0.31 -1.21 2.46; Pd 1.85 0.45 -2.05; Pd 1.32 -2.20 -1.47; Pd 1.88 1.99 1.14; Pd -2.15 -1.18 2.55"}, "moving_most_across_the_top": "Pd, 8.6 Å from the guest", "at_the_end": {"neighbours": {"Pd": {"count": 8, "shortest_Å": 2.35, "mean_Å": 2.49}}, "charge_e": 0.98, "volume_Å³": 10.5, "moment_μB": 0.0}, "jump_Å": 3.32, "neighbours_left_behind": 7, "other_atoms_that_moved_over_1_Å": ["Si 1.8", "Pd 1.6", "Pd 1.4"], "band": [[0.0, 0.0], [0.2, 0.25], [0.6, 0.22], [1.0, 0.3], [1.0, 0.18], [1.2, 0.17], [2.1, 0.07], [2.5, 0.0], [3.0, -0.11], [3.2, -0.06], [3.3, -0.05]], "band's_warnings": ["neb_end_point"], "other_bands'_tops_eV": ["0.40", "0.61", "0.63", "0.67", "0.79 (to no well)"], "moved_with_spin": false, "rise_in_the_cell's_pressure_from_start_to_top_GPa": 0.16}}, {"cell": 3, "solution_energy_eV": {"r²SCAN": -0.72, "PBEsol": -1.03, "RPBE": -0.75}, "barrier_eV": {"r²SCAN": 0.24, "PBEsol": 0.14, "RPBE": 0.18}, "top_over_the_element_eV": {"r²SCAN": -0.49, "PBEsol": -0.89, "RPBE": -0.57}, "end_over_start_eV": {"r²SCAN": 0.11, "PBEsol": 0.0, "RPBE": 0.07}, "log10_of_the_hop's_rate_per_s": {"100 °C": {"r²SCAN": 9.7, "PBEsol": 11.0, "RPBE": 10.5, "spread": 1.3}, "400 °C": {"r²SCAN": 11.4, "PBEsol": 12.1, "RPBE": 11.8, "spread": 0.7}}, "in_r²SCAN": {"start's_distance_from_the_void_Å": 1.7, "at_the_start": {"neighbours": {"Pd": {"count": 6, "shortest_Å": 2.24, "mean_Å": 2.31}, "Si": {"count": 1, "shortest_Å": 2.61, "mean_Å": 2.61}}, "charge_e": 1.5, "volume_Å³": 8.2, "moment_μB": 0.0, "atoms_near": "Pd 0.76 0.24 -2.09; Pd -2.20 -0.21 0.57; Pd -0.13 -2.30 0.15; Pd 2.16 -0.38 0.72; Pd 0.25 2.02 1.10; Pd -0.09 -0.44 2.39; Si -1.46 -1.32 -1.71; Pd 1.76 -2.27 -1.84; Si 1.77 1.12 2.78; Pd 1.66 2.82 -1.33; Pd -2.59 2.44 -0.10; Pd -1.04 2.29 -2.54"}, "host_atoms_displaced_over_1_Å_at_the_start": {}, "rise_in_the_cell's_pressure_on_insertion_GPa": 1.65, "estimated_change_at_a_relaxed_volume_eV": {"solution_energy": -0.08, "barrier": 0.02}, "at_the_top": {"neighbours": {"Pd": {"count": 7, "shortest_Å": 2.26, "mean_Å": 2.52}}, "charge_e": 1.37, "volume_Å³": 9.1, "moment_μB": 0.0, "atoms_near": "Pd 1.22 -0.85 -1.70; Pd 0.99 1.37 1.56; Pd -1.75 -1.26 0.80; Pd -2.05 1.47 0.22; Pd -0.48 1.30 -2.14; Si 0.12 2.80 -0.32; Si -0.95 -2.26 -1.44; Pd 0.28 -1.15 2.60; Pd 2.46 -1.13 0.93; Pd 2.16 1.85 -1.00; Pd 0.44 -3.01 0.31; Pd -2.54 -0.53 -1.72; Si -1.73 0.79 2.52"}, "moving_most_across_the_top": "the guest", "at_the_end": {"neighbours": {"Pd": {"count": 6, "shortest_Å": 2.27, "mean_Å": 2.33}}, "charge_e": 1.44, "volume_Å³": 8.3, "moment_μB": 0.0}, "jump_Å": 1.99, "neighbours_left_behind": 4, "other_atoms_that_moved_over_1_Å": [], "band": [[0.0, 0.0], [0.2, 0.03], [0.4, 0.13], [0.6, 0.2], [1.1, 0.23], [1.3, 0.2], [1.6, 0.12], [1.8, 0.09], [1.8, 0.11], [2.0, 0.14]], "band's_warnings": ["neb_end_point"], "other_bands'_tops_eV": ["0.23", "0.40", "0.68", "0.41 (unfinished)", "0.55 (unfinished)"], "moved_with_spin": false, "rise_in_the_cell's_pressure_from_start_to_top_GPa": -0.17}}, {"cell": 3, "took_the_site_of_a_host_atom": "Si", "solution_energy_eV": {"r²SCAN": -1.08, "PBEsol": -1.39, "RPBE": -1.13}, "barrier_eV": {"r²SCAN": 0.63, "PBEsol": 0.67, "RPBE": 0.59}, "top_over_the_element_eV": {"r²SCAN": -0.45, "PBEsol": -0.72, "RPBE": -0.53}, "end_over_start_eV": {"r²SCAN": 0.48, "PBEsol": 0.58, "RPBE": 0.48}, "log10_of_the_hop's_rate_per_s": {"100 °C": {"r²SCAN": 4.3, "PBEsol": 3.8, "RPBE": 4.9, "spread": 1.1}, "400 °C": {"r²SCAN": 8.4, "PBEsol": 8.1, "RPBE": 8.7, "spread": 0.6}}, "in_r²SCAN": {"start's_distance_from_the_void_Å": 1.8, "at_the_start": {"neighbours": {"Pd": {"count": 8, "shortest_Å": 2.27, "mean_Å": 2.45}}, "charge_e": 1.18, "volume_Å³": 9.3, "moment_μB": 0.0, "atoms_near": "Pd -1.85 1.30 0.15; Pd 0.59 -1.98 -1.12; Pd 0.84 2.03 0.86; Pd 1.61 -0.91 1.53; Pd -1.57 -1.85 0.63; Pd -0.59 0.75 -2.34; Pd 2.04 0.48 -1.47; Pd -0.62 0.40 2.51; Si 2.93 -1.25 -0.28; Pd -0.48 3.18 -1.31"}, "host_atoms_displaced_over_1_Å_at_the_start": {"Si": 1}, "rise_in_the_cell's_pressure_on_insertion_GPa": 1.67, "estimated_change_at_a_relaxed_volume_eV": {"solution_energy": -0.09, "barrier": -0.03}, "at_the_top": {"neighbours": {"Pd": {"count": 7, "shortest_Å": 2.26, "mean_Å": 2.42}}, "charge_e": 1.24, "volume_Å³": 9.4, "moment_μB": 0.0, "atoms_near": "Pd -1.31 -0.20 -1.84; Pd 0.28 1.11 1.97; Pd -2.16 0.05 0.97; Pd 2.18 -0.41 -0.89; Pd -0.05 -2.42 -0.25; Pd -1.12 2.17 -0.45; Pd 1.66 2.12 -0.01; Pd 1.08 1.24 -2.66; Si 2.17 -2.20 0.64; Pd 0.95 -1.83 2.48"}, "moving_most_across_the_top": "the guest", "at_the_end": {"neighbours": {"Pd": {"count": 8, "shortest_Å": 2.24, "mean_Å": 2.39}}, "charge_e": 1.34, "volume_Å³": 8.1, "moment_μB": 0.0}, "jump_Å": 2.19, "neighbours_left_behind": 3, "other_atoms_that_moved_over_1_Å": ["Pd 1.2", "Si 1.1", "Pd 1.0"], "band": [[0.0, 0.0], [0.2, 0.05], [0.5, 0.22], [1.0, 0.46], [1.5, 0.59], [1.8, 0.55], [1.9, 0.52], [2.0, 0.45], [2.1, 0.44], [2.2, 0.42], [2.2, 0.39]], "other_bands'_tops_eV": ["0.59", "1.19", "1.38", "0.80 (unfinished)", "1.21 (unfinished)"], "moved_with_spin": false, "rise_in_the_cell's_pressure_from_start_to_top_GPa": 0.26}}], "run_times": ["a search for paths on the learned potential PET-MAD-S 1.6 (101 atoms): 1,978 s on 16 vCPUs (Intel Xeon).", "r²SCAN relaxations and elastic bands in our DFT code, for a guest in a void, 19 runs (101 atoms): 24 to 111 s each on one H100.", "searches for saddles and their ends with a learned potential, and not DFT, 9 runs (101 atoms): 52 to 194 s each on one shared H100.", "a search for paths on the learned potential PET-MAD-S 1.6, 4 runs (101 atoms): 1,429 to 2,292 s each on 4 vCPUs (AMD EPYC, Intel Xeon).", "searches for lower electronic states, and single points in r²SCAN, PBEsol and RPBE, in our DFT code, 7 runs (100 to 101 atoms): 33 to 92 s each on one H100.", "r²SCAN relaxation of an element's crystal in our DFT code (2 atoms): 6 s on 8 vCPUs (AMD EPYC).", "PBEsol relaxation of an element's crystal in our DFT code (2 atoms): 5 s on 8 vCPUs (AMD EPYC).", "RPBE relaxation of an element's crystal in our DFT code (2 atoms): 6 s on 8 vCPUs (AMD EPYC).", "searches for lower electronic states, and single points in r²SCAN, PBEsol and RPBE, in our DFT code, 2 runs (100 atoms): 31 to 34 s each on one H200."]}